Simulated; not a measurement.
{"formula": "Sr2CoF6", "space_group": "P2_1/c", "property": "refractive index and optical absorption", "method": {"name": "r²SCAN+U by independent particles, moved to HSE06's gap, without excitons, local fields, phonons or spin–orbit coupling", "program": "dft", "known_error": "We have no test on magnets, and in our tests on 54 other crystals with direct gaps over 1.2 eV, it missed the refractive index measured below the gap by 3% on average."}, "notes": ["In a magnet one shift for all transitions is crude, and those within an ion's own shell, which colour many such crystals, are missing.", "The onsets share the error of HSE06's gap. In our tests on 44 magnetic insulators of 3d metals, HSE06 missed the measured gap, mostly an edge of absorption, by 0.7 eV on average, and was usually too wide.", "Coordinates of k are in the reciprocal axes of the conventional cell.", "The remaining notes are on the crystal's structure and ground state.", "In our tests on five chlorides and bromides, the gap in r²SCAN with a U was up to 1.5 eV too narrow. We have tested no fluoride, whose gap may be several eV too narrow.", "r²SCAN+U can choose the wrong magnetic order, or give one to a crystal that really has none."], "caution": "The crystal's structure or ground state is in some doubt; see the notes after the results.", "values": {"refractive_index_at_long_wavelengths": 1.49, "electronic_permittivity": 2.21, "refractive_index_at_589_nm": 1.5, "refractive_index_at_589_nm_by_polarisation": {"at 28° from a": 1.48, "at 60° from c": 1.5, "along b": 1.51}, "birefringence_at_long_wavelengths": 0.022, "birefringence_at_589_nm": 0.023, "abbe_number": 90, "onset_of_direct_absorption_at_1_per_μm_eV": 7.58, "onset_above_band_gap_eV": 2.52, "onset_of_direct_absorption_at_10_per_μm_eV": 8.98, "direct_absorption_at_589_nm_per_μm": 0, "efficiency_of_an_ideal_solar_cell_0.5_μm_thick_by_direct_absorption_percent": 0.0}, "structure": {"cell": {"a": 5.308, "b": 6.546, "c": 8.975, "beta": 121.91}, "sites": [["Sr", "4e", 0.2831, 0.1047, 0.7388], ["Co", "2a", 0, 0, 0], ["F", "4e", 0.1348, 0.0434, 0.251], ["F", "4e", 0.1964, 0.7148, 0.0627], ["F", "4e", 0.372, 0.1499, 0.0513]], "relaxed_in": "r²SCAN+U (U = 2.3 eV on Co)", "starting_structure": "a calculated one from the Alexandria database"}, "ground_state": {"method": "r²SCAN+U", "program": "dft", "energy_above_hull_meV_per_atom": 54, "magnetic_order": "ferromagnetic", "kind_of_order_is_decided_in_this_method": false}, "notes_on_the_results": {"notes": ["Every transition is moved up by 1.16 eV, which makes the least direct gap 5.08 eV, as in HSE06. That is also its band gap, to within 0.02 eV.", "The transition across r²SCAN+U's least direct gap, at a point near k = (0.33, 0, −0.33), is forbidden or nearly so: its Kane energy 2|p|²/m is under 0.01 eV. No transition at that point up to 3.0 eV higher has a mean Kane energy of 1 eV.", "Direct absorption that is under 1 per μm, but can still matter in a thick piece, begins at the least direct gap of 5.08 eV.", "The polarisations' onsets lie close together: their spread, from where one reaches 1 per μm to where all do, is 0.05 eV.", "Up to 12 eV, the mean ε₂, smoothed, has peaks of 0.27 at 8.1 eV and 1.3 at 10.2 eV.", "The remaining notes are on the crystal's structure and ground state.", "The magnetic order is undecided, since the lowest states are too close to rank with confidence."]}, "run_times": {"this_property": ["HSE06 single point with band energies (18 atoms, 24 k-points, bands at 5 k-points, spin-polarised): 60 s on 16 vCPUs (AMD EPYC).", "r²SCAN+U single point with independent-particle optics, 2 runs (18 atoms, 144 k-points, spin-polarised): 78 s (1 k-point for the optics, 62 empty bands) and 15 min (86 empty bands) on 16 vCPUs (AMD EPYC).", "Together these used 4.6 vCPU-hours."]}}